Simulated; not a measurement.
{"formula": "SrCaZn2Ge2", "space_group": "P-3m1", "property": "Bader charges", "method": {"name": "r²SCAN, with Bader's analysis of the density", "program": "our DFT code", "known_error": "In our tests on over 100 crystals, our DFT code's and VASP's mean charges of an element differed by 0.01 e in the median, and by about 0.3 e at most, in perchlorates, where our DFT code's match a calculation with all the electrons."}, "notes": ["A Bader charge is not an oxidation state: in a salt it's usually smaller, and in an alloy it also counts how the atoms share the space.", "Our own script averages the atoms' charges, and gives any maximum of the density on a bond between two like atoms of a non-metal or metalloid to those atoms.", "Electrons between the atoms, as in an electride, count as an atom's unless the density has a maximum there."], "structure": {"cell": {"a": 4.299, "c": 8.615}, "sites": [["Sr", "1a", 0, 0, 0], ["Ca", "1b", 0, 0, 0.5], ["Zn", "2d", "1/3", "2/3", 0.2672], ["Ge", "2d", "1/3", "2/3", 0.7391]], "relaxed_in": "r²SCAN", "starting_structure": "a calculated one from the Open Quantum Materials Database"}, "values": {"mean_charges_e": {"Sr": 1.39, "Ca": 1.42, "Zn": -0.12, "Ge": -1.29}, "mean_basin_volumes_Å3": {"Sr": 20.0, "Ca": 14.4, "Zn": 20.2, "Ge": 31.5}}, "ground_state": {"method": "r²SCAN", "program": "our DFT code", "energy_above_hull_meV_per_atom": 0, "magnetic_order": "none"}, "run_times": {"this_property": ["Our DFT code, r²SCAN single point with Bader charges (6 atoms, 882 k-points): 18 s on 4 vCPUs (AMD EPYC)."]}}